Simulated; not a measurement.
{"formula": "EuCdP2O7", "space_group": "P-1", "property": "magnetic ground state among collinear orders", "method": {"name": "r²SCAN", "program": "dft", "known_error": "On compounds whose moments are Eu's in our tests, it told rightly whether a magnet has a net moment or is an antiferromagnet in 40 of 65, gave a net moment to 25 of the 51 antiferromagnets, and gave moments to all 6 that have no magnetic order. Its competing phases and elements may have used any of our builds. Put on one zero, their energies agreed within 0.13 meV per atom in nine of ten, but about one magnetic run in fifty ended in another state."}, "notes": ["The moments are spins alone, and a site's is that within a sphere whose radius is about 0.4 of its atom's shortest bond.", "The polarisation is averaged over about 0.1 eV.", "r²SCAN can make the volume of a compound of divalent Eu 5% too small.", "r²SCAN can choose the wrong magnetic order in a metal."], "caution": "Some of these results are doubtful; see the notes after them.", "values": {"magnetic_order": "ferromagnetic", "kind_of_order_is_decided_in_this_method": false, "net_moment_μB_per_formula_unit": 6.96, "magnetisation_T": 0.57, "site_moments_μB": {"Eu": 6.73}, "list_of_orders": [{"order": "spins opposed in none of the Eu–Eu pairs at 3.85 Å, none at 4.36 Å, all at 5.48 Å and none at 5.79 Å", "energy_meV_per_magnetic_atom": -0.3}, {"order": "spins opposed in none of the Eu–Eu pairs at 3.85 Å, all at 4.36 Å, all at 5.48 Å and none at 5.79 Å", "energy_meV_per_magnetic_atom": -0.3}, {"order": "spins opposed in none of the Eu–Eu pairs at 3.85 Å, all at 4.36 Å, all at 5.48 Å and all at 5.79 Å", "energy_meV_per_magnetic_atom": -0.2}, {"order": "spins opposed in none of the Eu–Eu pairs at 3.85 Å, all at 4.36 Å, none at 5.48 Å and none at 5.79 Å", "energy_meV_per_magnetic_atom": -0.2}, {"order": "parallel spins", "energy_meV_per_magnetic_atom": 0}, {"order": "spins opposed in all of the Eu–Eu pairs at 3.85 Å, all at 4.36 Å, all at 5.48 Å and none at 5.79 Å", "energy_meV_per_magnetic_atom": 1.0}]}, "structure": {"cell": {"a": 6.816, "b": 6.714, "c": 6.806, "alpha": 66.01, "beta": 83.91, "gamma": 88.78}, "sites": [["Eu", "2i", 0.1284, 0.2947, 0.2366], ["Cd", "2i", 0.3507, 0.7278, 0.3978], ["P", "2i", 0.1407, 0.2275, 0.7341], ["P", "2i", 0.362, 0.8208, 0.8668], ["O", "2i", 0.0191, 0.8475, 0.365], ["O", "2i", 0.0636, 0.3517, 0.8652], ["O", "2i", 0.2394, 0.0175, 0.9007], ["O", "2i", 0.2508, 0.7582, 0.7181], ["O", "2i", 0.3054, 0.351, 0.5514], ["O", "2i", 0.3627, 0.6468, 0.0952], ["O", "2i", 0.4328, 0.0844, 0.2373]], "relaxed_in": "r²SCAN", "starting_structure": "a guess, made by putting other elements into another crystal's structure, and relaxing or resizing it with learned potentials"}, "ground_state": {"method": "r²SCAN", "program": "dft", "energy_above_hull_meV_per_atom": 1}, "notes_on_the_results": {"notes": ["By their coarse meshes of k-points, the list's energies can be several meV off.", "Going by its formulas, the lowest mixture of competing phases holds more trivalent Eu than the crystal does. r²SCAN binds that ion too weakly, and so puts the crystal too low against that mixture.", "The magnetic order is undecided, since the lowest states are too close to rank with confidence. One of them has opposed spins and no net moment, and the values are for another.", "This is the lowest state found from 16 collinear starts. The list's distances and energies, per Eu, are from rougher runs with fewer k-points, on the structure relaxed from parallel spins. With the full k-points, and relaxed only where that promised a gain, the best other state lies 0.1 meV per Eu higher. The list leaves out further states, from −0.1 up.", "r²SCAN puts europium's filled 4f states too high, which often closes a gap, and then makes its magnetic order and spin polarisation unreliable. In that functional the crystal's electrons nearly fill whole bands, so the real one may well be a semiconductor."]}}